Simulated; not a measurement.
{"formula": "C11H10Cl2CuIN2S2", "space_group": "P-1", "property": "Bader charges", "method": {"name": "r²SCAN+rVV10, with Bader's analysis of the density", "program": "our DFT code", "known_error": "In our tests on over 100 crystals, our DFT code's and VASP's mean charges of an element differed by 0.01 e in the median, and by about 0.3 e at most, in perchlorates, where our DFT code's match a calculation with all the electrons."}, "notes": ["Sites are numbered by element in the order of the structure's list, and are given only where an element's atoms differ by 0.05 e or more.", "A Bader charge is not an oxidation state: in a salt it's usually smaller, and in an alloy it also counts how the atoms share the space.", "Our own script averages the atoms' charges, and gives any maximum of the density on a bond between two like atoms of a non-metal or metalloid to those atoms.", "The values leave out spin–orbit coupling.", "The remaining notes are on the crystal's structure and ground state.", "r²SCAN binds monovalent Cu in halides too weakly against divalent Cu and the metal, by 0.3 to 0.5 eV for each Cu atom in our tests against measurement. So it makes the real CuCl, CuBr and CuI unstable, and halides with less Cu too stable.", "r²SCAN+rVV10 puts Cu's and Ag's filled d levels too high, so such a compound's gap is typically 0.6 to 1.1 eV too narrow, and can close."], "caution": "The crystal's structure or ground state is in some doubt; see the notes after the results.", "values": {"mean_charges_e": {"N": -1.32, "H": 0.09, "Cu": 0.55, "C": 0.18, "S": 0.1, "I": -0.53, "Cl": -0.25}, "charges_of_unlike_sites_e": {"H1": 0.13, "H2": 0.08, "H3": 0.07, "H4": 0.13, "H5": 0.08, "H6": 0.09, "H7": 0.08, "H8": 0.09, "H9": 0.1, "H10": 0.09, "C1": 0.23, "C2": 0.52, "C3": 0.54, "C4": -0.01, "C5": 0.01, "C6": 0.54, "C7": -0.19, "C8": 0.01, "C9": 0.54, "C10": -0.19, "C11": 0.0}, "mean_basin_volumes_Å3": {"N": 13.1, "H": 6.6, "Cu": 14.1, "C": 10.2, "S": 24.4, "I": 48.7, "Cl": 29.9}}, "structure": {"cell": {"a": 8.244, "b": 10.109, "c": 10.441, "alpha": 112.62, "beta": 99.93, "gamma": 89.93}, "sites": [["N", "2i", 0.1934, 0.2211, 0.4446], ["N", "2i", 0.2495, 0.1976, 0.7404], ["H", "2i", 0.0419, 0.9686, 0.8096], ["H", "2i", 0.0539, 0.2823, 0.8367], ["H", "2i", 0.0705, 0.3953, 0.5522], ["H", "2i", 0.1423, 0.8089, 0.7236], ["H", "2i", 0.2033, 0.5656, 0.475], ["H", "2i", 0.2242, 0.4072, 0.075], ["H", "2i", 0.331, 0.0627, 0.3316], ["H", "2i", 0.3488, 0.7564, 0.1067], ["H", "2i", 0.4747, 0.2163, 0.2447], ["H", "2i", 0.4623, 0.126, 0.6642], ["Cu", "2i", 0.1101, 0.1064, 0.5448], ["C", "2i", 0.1202, 0.8868, 0.8238], ["C", "2i", 0.1598, 0.3599, 0.4827], ["C", "2i", 0.1869, 0.2761, 0.8543], ["C", "2i", 0.2336, 0.4543, 0.4399], ["C", "2i", 0.2822, 0.3453, 0.9871], ["C", "2i", 0.3056, 0.1749, 0.3609], ["C", "2i", 0.3498, 0.4044, 0.3524], ["C", "2i", 0.386, 0.2614, 0.3125], ["C", "2i", 0.4139, 0.1889, 0.758], ["C", "2i", 0.4521, 0.3345, 0.0048], ["C", "2i", 0.4805, 0.745, 0.1134], ["S", "2i", 0.4112, 0.5848, 0.8312], ["S", "2i", 0.4403, 0.5308, 0.3016], ["I", "2i", 0.1986, 0.8442, 0.4374], ["Cl", "2i", 0.0189, 0.7961, 0.9073], ["Cl", "2i", 0.3124, 0.9722, 0.9286]], "relaxed_in": "r²SCAN+rVV10", "starting_structure": "a measured one from the Crystallography Open Database"}, "ground_state": {"method": "r²SCAN+rVV10", "program": "our DFT code", "energy_above_hull_meV_per_atom": 289, "magnetic_order": "none"}, "notes_on_the_results": {"notes": ["The basins leave out 5% of the cell, where the density is under 0.001 electrons per bohr³.", "The remaining notes are on the crystal's structure and ground state.", "The crystal's relaxation moved far from the starting structure.", "Its volume ends 6% smaller than in the measured structure from which it began. The calculation leaves out thermal and zero-point expansion."]}, "run_times": {"this_property": ["Our DFT code, r²SCAN+rVV10 single point with Bader charges (58 atoms, 60 k-points): 54 s on 16 vCPUs (AMD EPYC)."]}}